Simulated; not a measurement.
{"material": "amorphous SiO₂/largely crystalline HfO₂ with an oxide layer of 50% Sc and 50% Zr", "family": "dipole layers between amorphous silica and largely crystalline hafnia", "design": {"dopant": "Sc", "codopant": "Zr", "share": 50}, "added_cations_1e14_per_cm2": {"Sc": 3.63, "Zr": 3.63}, "method": "Learned potentials made this structure. NEP89 quenched the two films, and PET-MAD relaxed them, and then, with every mass set to 25 u, melted the middle of the stack at 5000 K, held it at 3200 K for 4.5 ps, cooled it to 1400 K in 9 ps and then to 100 K, and relaxed it. r²SCAN at 500 eV (PAW, Γ point, dipole correction) then relaxed it for up to 12 steps, towards 0.12 eV/Å. Atoms tagged 0 stayed where the potentials put them, and those tagged 2 moved as one body. The undoped stacks' and crystalline oxides' values were calculated beforehand in the DFT code, with the same PAW files. A threshold shift is the vacuum step of a blank, which is the same stack with a layer of HfO₂, less this stack's.", "check_against_measurements": "This method missed its check: for six elements, differences between mean shifts were 0.32 V off, where 0.25 was allowed and predicting no change gives 0.44. That supports a large change's direction, and not its size. The other quantities are unchecked. Measured with Sc alone, in other stacks: −0.05 V for a whole film of its oxide, with fixed charge taken out (Adachi et al., ECS Transactions 11(4), 157, 2007). No measured shift was compared for Zr.", "limits": "There is no silicon channel, gate metal or fixed charge, and the layer was put at the interface by hand. The potentials have no explicit long-range electrostatics. PET-MAD's energies favour large dipoles more than r²SCAN's do, so it probably exaggerates differences between layers. The slab's free faces can set its gap. The melt's height is fixed by an assumed volume for each oxide, which the added thickness mostly repeats.", "note": "This is one small glass. Its step scatters from glass to glass by 0.6 to 1.2 V, depending on the layer, so only the mean of many is a prediction. A state's shares are as the DFT code divides it among the atoms, and another division would give other shares.", "zero_of_the_shifts": "The blank only adds HfO₂ to HfO₂, which should shift nothing, yet its vacuum step lies 0.26 ± 0.05 V from that of the stack with no layer, for an unknown cause. So the zero of these shifts is unsure by about that much, and those from the blank were mostly more negative than the measured ones. This layer's mean shift is negative from the blank and positive from the stack with no layer, so the calculation doesn't show which way it moves a threshold.", "threshold_shift_of_all_cells_V": {"mean": -0.01, "standard_error": 0.059, "cells": 127, "mean_from_the_stack_with_no_layer": 0.251}, "r2SCAN": {"vacuum_step_hafnia_less_silica_eV": -1.519, "slab_gap_eV": 4.049, "highest_filled_state_shares": {"Si": 0.0, "O": 0.95, "Hf": 0.04, "Zr": 0.0, "Sc": 0.0}, "lowest_empty_state_shares": {"Si": 0.0, "O": 0.36, "Hf": 0.26, "Zr": 0.31, "Sc": 0.07}, "threshold_shift_V": -0.107, "largest_force_left_eV_per_angstrom": 0.074, "dopants": {"Sc": {"effective_coordination_number": 4.85, "oxygen_bond_angstrom": 2.046, "share_of_its_oxygens_on_Si": 0.37, "share_of_its_oxygens_on_Hf": 0.68}, "Zr": {"effective_coordination_number": 4.35, "oxygen_bond_angstrom": 2.033, "share_of_its_oxygens_on_Si": 0.28, "share_of_its_oxygens_on_Hf": 0.61}}, "Si_O_Si_bridges": 41, "oxygens_on_one_Si": 14, "O_O_bonds": 0}, "structure_from_the_learned_potentials": {"cell_angstrom": [10.5, 10.5, 29.0], "elements": "Si Si O O Si O O Si O Si Si Si O O O O Si Si O O O O Si O O O O O Si O Si O O O O O Si O Si O Si O O O O O O O O O Si O Si Si Si Si O Si O O O O O Si Si O O O O O O Si O O O O O O Hf O O O O O Hf O O Hf O Hf O O Hf O O O Hf Hf O Hf Hf O O Hf O O O O Hf Hf O Hf Hf Hf O O O O Hf O O O O O O O Hf O Hf Hf O O Hf O O O O Hf Hf Hf O Hf O O O O O O Zr Sc O Zr O Sc O Zr O O O O O Sc Zr Sc O O", "tags": "1001111011100101110100101010010110101001110001111110100011100001001110101122122121122222211111211212222112122221212111122211111121222121212111221111111111111111111111", "positions_angstrom": [[7.18, 2.317, 11.501], [10.06, 7.42, 6.36], [2.42, 7.739, 7.499], [3.608, 8.245, 9.955], [2.207, 0.363, 14.844], [0.734, 3.377, 9.63], [1.319, 5.442, 11.234], [6.4, 3.985, 6.907], [7.521, 0.893, 10.851], [1.956, 1.561, 12.072], [9.728, 2.981, 12.933], [7.18, 6.887, 6.054], [9.618, 8.591, 7.412], [4.626, 9.559, 12.499], [2.889, 2.609, 8.423], [0.617, 9.31, 9.833], [0.132, 4.556, 10.558], [7.919, 4.755, 9.561], [6.654, 5.325, 5.964], [0.419, 6.107, 13.797], [2.307, 5.9, 5.703], [6.117, 7.909, 5.323], [4.394, 3.485, 11.549], [0.992, 3.598, 6.897], [4.279, 4.118, 10.042], [8.722, 7.001, 5.494], [9.409, 7.758, 11.476], [6.251, 1.048, 8.471], [8.091, 9.01, 7.777], [5.579, 2.347, 11.653], [3.432, 8.661, 8.349], [2.024, 0.786, 10.66], [9.889, 1.157, 19.671], [0.709, 1.144, 8.344], [7.13, 6.011, 10.138], [4.889, 4.062, 7.476], [1.49, 6.388, 12.568], [2.571, 5.163, 8.177], [4.986, 8.916, 5.948], [1.47, 7.883, 11.948], [1.513, 0.071, 9.298], [10.366, 9.912, 12.368], [0.806, 8.001, 5.456], [0.138, 6.085, 7.121], [6.625, 2.439, 6.326], [5.474, 8.458, 14.749], [7.666, 3.473, 10.522], [6.791, 0.733, 16.731], [0.467, 2.075, 12.48], [9.496, 5.197, 9.595], [4.717, 8.676, 11.104], [2.778, 10.134, 8.342], [0.224, 8.755, 11.328], [1.266, 2.675, 8.232], [3.678, 4.028, 8.543], [6.469, 0.862, 6.846], [2.825, 6.203, 13.521], [5.885, 9.556, 13.587], [7.265, 8.938, 12.874], [7.447, 4.266, 8.106], [7.717, 10.283, 6.79], [4.834, 8.659, 7.555], [3.55, 8.438, 5.262], [6.792, 0.085, 9.69], [1.484, 5.181, 6.951], [7.299, 7.582, 7.54], [2.427, 0.624, 13.281], [7.946, 9.519, 9.272], [9.095, 7.667, 15.118], [5.354, 0.035, 5.921], [5.618, 9.649, 10.193], [2.321, 7.546, 5.884], [4.463, 1.14, 19.06], [7.107, 1.134, 20.109], [3.564, 4.429, 23.687], [6.009, 7.923, 23.735], [4.33, 8.015, 19.802], [6.329, 6.171, 21.923], [7.446, 0.923, 22.203], [4.512, 4.352, 19.459], [3.608, 6.168, 21.726], [10.469, 5.305, 16.245], [9.911, 7.386, 19.233], [8.862, 9.671, 21.726], [7.446, 4.422, 22.209], [8.816, 7.923, 23.683], [3.562, 0.924, 23.678], [2.197, 7.92, 22.204], [6.004, 0.919, 23.728], [8.358, 6.009, 19.125], [2.972, 7.426, 16.065], [1.436, 9.855, 18.064], [6.128, 4.442, 16.813], [1.932, 4.359, 20.131], [8.81, 0.925, 23.679], [7.529, 6.001, 13.384], [1.02, 6.255, 19.6], [10.11, 6.171, 23.312], [5.283, 5.786, 15.474], [2.197, 4.422, 22.209], [4.862, 9.669, 23.306], [6.328, 2.673, 21.92], [1.082, 9.672, 21.925], [2.927, 4.05, 18.089], [9.118, 0.102, 14.973], [6.008, 4.418, 23.738], [1.296, 2.851, 18.124], [8.856, 2.676, 21.726], [4.859, 6.17, 23.314], [2.194, 0.923, 22.207], [3.607, 2.679, 21.728], [0.012, 10.494, 16.506], [7.449, 7.921, 22.208], [4.835, 0.965, 17.023], [1.078, 6.17, 21.917], [1.939, 0.616, 20.171], [7.115, 7.356, 19.943], [7.107, 4.613, 20.124], [5.753, 2.673, 19.777], [8.814, 4.429, 23.684], [3.61, 9.669, 21.722], [1.077, 2.672, 21.917], [4.452, 9.49, 17.615], [1.772, 8.147, 20.092], [9.959, 4.706, 19.49], [5.401, 7.325, 11.726], [0.178, 9.701, 19.587], [4.481, 3.075, 17.069], [10.109, 9.67, 23.313], [5.274, 6.351, 19.936], [0.759, 7.919, 23.734], [0.753, 0.923, 23.736], [4.859, 2.672, 23.313], [5.41, 6.26, 17.926], [0.757, 4.419, 23.734], [6.851, 2.91, 18.182], [3.566, 7.922, 23.677], [3.343, 9.725, 19.386], [10.108, 2.672, 23.311], [1.748, 5.985, 15.476], [2.972, 2.816, 11.951], [7.729, 1.603, 15.121], [6.333, 9.67, 21.915], [8.856, 6.173, 21.726], [8.178, 2.312, 12.852], [9.722, 3.411, 14.483], [1.242, 1.478, 15.62], [9.758, 4.189, 11.888], [8.849, 5.808, 15.107], [9.18, 9.115, 13.697], [4.868, 4.582, 12.589], [0.306, 2.887, 19.874], [7.084, 3.489, 15.399], [8.15, 1.098, 18.386], [9.369, 1.852, 16.831], [4.777, 7.687, 16.52], [1.253, 9.574, 15.175], [6.339, 0.52, 14.121], [7.9, 5.599, 17.149], [9.303, 9.861, 18.045], [2.308, 4.194, 16.019], [4.941, 6.187, 13.538], [7.522, 7.075, 11.759], [0.393, 3.218, 16.208], [3.651, 0.488, 15.543], [2.116, 5.894, 18.017]]}, "structure_after_r2SCAN": {"cell_angstrom": [10.5, 10.5, 29.0], "elements": "Si Si O O Si O O Si O Si Si Si O O O O Si Si O O O O Si O O O O O Si O Si O O O O O Si O Si O Si O O O O O O O O O Si O Si Si Si Si O Si O O O O O Si Si O O O O O O Si O O O O O O Hf O O O O O Hf O O Hf O Hf O O Hf O O O Hf Hf O Hf Hf O O Hf O O O O Hf Hf O Hf Hf Hf O O O O Hf O O O O O O O Hf O Hf Hf O O Hf O O O O Hf Hf Hf O Hf O O O O O O Zr Sc O Zr O Sc O Zr O O O O O Sc Zr Sc O O", "tags": "1001111011100101110100101010010110101001110001111110100011100001001110101122122121122222211111211212222112122221212111122211111121222121212111221111111111111111111111", "positions_angstrom": [[7.056, 2.38, 11.424], [10.06, 7.42, 6.36], [2.42, 7.739, 7.499], [3.55, 8.283, 9.95], [1.953, 0.545, 14.748], [0.694, 3.431, 9.592], [1.219, 5.567, 11.146], [6.4, 3.985, 6.907], [7.47, 0.956, 10.817], [1.809, 1.638, 11.988], [9.596, 3.11, 12.822], [7.18, 6.887, 6.054], [9.618, 8.591, 7.412], [4.508, 9.704, 12.419], [2.889, 2.609, 8.423], [0.562, 9.324, 9.748], [0.066, 4.644, 10.466], [7.848, 4.841, 9.543], [6.654, 5.325, 5.964], [0.236, 6.264, 13.69], [2.307, 5.9, 5.703], [6.117, 7.909, 5.323], [4.287, 3.504, 11.526], [0.992, 3.598, 6.897], [4.242, 4.18, 10.041], [8.722, 7.001, 5.494], [9.296, 7.862, 11.406], [6.251, 1.048, 8.471], [8.091, 9.01, 7.777], [5.457, 2.354, 11.566], [3.432, 8.661, 8.349], [1.958, 0.815, 10.617], [9.542, 1.519, 19.525], [0.709, 1.144, 8.344], [7.059, 6.113, 10.091], [4.889, 4.062, 7.476], [1.33, 6.509, 12.486], [2.571, 5.163, 8.177], [4.986, 8.916, 5.948], [1.346, 8.015, 11.908], [1.496, 0.064, 9.267], [10.226, 10.063, 12.21], [0.806, 8.001, 5.456], [0.138, 6.085, 7.121], [6.625, 2.439, 6.326], [5.369, 8.832, 14.762], [7.535, 3.573, 10.5], [6.524, 1.087, 16.573], [0.328, 2.184, 12.388], [9.425, 5.268, 9.508], [4.628, 8.757, 11.088], [2.778, 10.134, 8.342], [0.107, 8.854, 11.247], [1.266, 2.675, 8.232], [3.678, 4.028, 8.543], [6.469, 0.862, 6.846], [2.655, 6.31, 13.441], [5.764, 9.8, 13.509], [7.122, 9.12, 12.808], [7.447, 4.266, 8.106], [7.717, 10.283, 6.79], [4.834, 8.659, 7.555], [3.55, 8.438, 5.262], [6.786, 0.084, 9.678], [1.484, 5.181, 6.951], [7.299, 7.582, 7.54], [2.238, 0.683, 13.187], [7.959, 9.537, 9.27], [8.957, 7.909, 15.009], [5.354, 0.035, 5.921], [5.642, 9.601, 10.168], [2.321, 7.546, 5.884], [4.116, 1.498, 18.89], [6.725, 1.48, 19.916], [3.151, 4.809, 23.482], [5.596, 8.303, 23.53], [3.954, 8.343, 19.565], [5.916, 6.551, 21.718], [7.033, 1.304, 21.998], [4.147, 4.716, 19.35], [3.195, 6.548, 21.522], [10.251, 5.504, 16.124], [9.562, 7.732, 19.024], [8.45, 10.051, 21.521], [7.034, 4.802, 22.004], [8.404, 8.304, 23.479], [3.15, 1.304, 23.473], [1.784, 8.3, 22.0], [5.591, 1.299, 23.523], [7.999, 6.4, 18.964], [2.78, 7.72, 15.886], [1.131, 10.186, 17.916], [5.917, 4.755, 16.632], [1.559, 4.739, 19.93], [8.398, 1.306, 23.474], [7.4, 6.155, 13.285], [0.671, 6.615, 19.372], [9.698, 6.551, 23.107], [5.068, 6.094, 15.346], [1.785, 4.803, 22.004], [4.449, 10.049, 23.101], [5.915, 3.054, 21.716], [0.67, 10.052, 21.72], [2.631, 4.37, 17.948], [8.866, 0.353, 14.825], [5.595, 4.798, 23.533], [1.006, 3.168, 17.968], [8.443, 3.057, 21.522], [4.447, 6.55, 23.109], [1.781, 1.303, 22.002], [3.194, 3.059, 21.523], [-0.282, 10.767, 16.368], [7.036, 8.301, 22.003], [4.573, 1.285, 16.873], [0.666, 6.551, 21.712], [1.574, 0.989, 19.979], [6.755, 7.752, 19.78], [6.718, 5.002, 19.934], [5.443, 3.057, 19.55], [8.402, 4.809, 23.479], [3.198, 10.049, 21.517], [0.664, 3.052, 21.712], [4.178, 9.846, 17.476], [1.402, 8.492, 19.91], [9.595, 5.076, 19.302], [5.264, 7.403, 11.733], [-0.145, 10.073, 19.445], [4.272, 3.413, 17.005], [9.697, 10.051, 23.109], [4.911, 6.692, 19.763], [0.346, 8.299, 23.529], [0.34, 1.303, 23.531], [4.446, 3.052, 23.108], [5.194, 6.56, 17.78], [0.345, 4.799, 23.53], [6.654, 3.274, 18.035], [3.154, 8.302, 23.472], [3.01, 10.095, 19.188], [9.696, 3.052, 23.106], [1.536, 6.248, 15.39], [2.835, 2.885, 11.879], [7.537, 1.905, 14.969], [5.92, 10.05, 21.71], [8.444, 6.554, 21.521], [8.049, 2.439, 12.763], [9.526, 3.574, 14.353], [0.992, 1.698, 15.459], [9.662, 4.308, 11.781], [8.644, 6.053, 15.005], [9.045, 9.341, 13.591], [4.747, 4.557, 12.615], [-0.054, 3.257, 19.668], [6.9, 3.808, 15.24], [7.836, 1.426, 18.229], [9.117, 2.133, 16.679], [4.556, 8.024, 16.415], [0.975, 9.782, 15.089], [6.171, 0.804, 13.945], [7.659, 5.936, 16.972], [8.989, 10.191, 17.909], [2.11, 4.453, 15.881], [4.732, 6.245, 13.412], [7.4, 7.235, 11.688], [0.181, 3.459, 16.046], [3.392, 0.777, 15.427], [1.796, 6.22, 17.796]]}, "run_times": ["melt and quench of 2 cells with the learned potential PET-MAD, 64 runs (166 atoms): 2,042 to 5,586 s each on 4 vCPUs (AMD EPYC, Intel Xeon).", "r²SCAN relaxation, 128 runs (166 atoms): 121 to 901 s each on 16 vCPUs (AMD EPYC, Intel Xeon).", "HSE06 single point, 4 runs (166 atoms): 577 to 1,641 s each on 16 vCPUs (AMD EPYC, Intel Xeon)."]}